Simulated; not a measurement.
{"property": "binding of a point defect to a dislocation", "host": "GaP", "host_structure": "zinc-blende", "dislocation": "perfect screw dislocation", "burgers_vector": "1/2⟨110⟩, 3.86 Å long", "line": "⟨110⟩", "form": "glide set, reconstructed with a double period, which in r²SCAN lies 0.04 eV/Å above the lowest form found", "defect": "Sb in place of P", "series": ["Substitutes for P, and its vacancy, at the perfect screw dislocation (glide set) in GaP, by defect", "Sb in place of P at the dislocations of GaP, by dislocation"], "definition": "The defect's energy in the perfect crystal less that at its best place found at the core, each over the same cell without it, so that a positive value means attraction. The defect is defined by the atoms added and removed, and may take any shape. The main value has the Fermi level at the middle of each method's own gap, and on each side the charge that HSE06 makes stable there, among those found. The cores' own bands keep their filling.", "cell": "A periodic cell of 576 atoms, 15.4 Å long along the line, has two straight dislocations of opposite sign. Each lies 19 Å from the nearest other, and the cell was strained to cancel its mean stress, except along the line. They were begun undissociated, and the cell is too small for widely split partials. One dislocation takes the defect.", "method": "Plane-wave PAW DFT in our DFT code, at 0 K, with no vibrations or spin–orbit coupling. Every run has a cutoff of 330 eV (the middle of its fade, and below the program's default for many elements) and Gaussian smearing of 0.01 eV. r²SCAN relaxed the structures, at its own lattice. The values in HSE06 and a dielectric-dependent r²SCAN hybrid (10.7% exact exchange, which is 1/ε∞ in r²SCAN) are single points on those. Each supercell's energy follows our DFT code's search for lower electronic states, magnetic ones included. The reference is a perfect supercell of 576 atoms with the same length along the line. Forces are under 0.02 eV/Å, at the k-point (¼, ¼, ¼). Charged cells have Kumagai and Oba's correction, with r²SCAN's static permittivity (a mean of 11.4), and the two cells are aligned by the potential at the atoms farthest from the cores. A charge counts only where our own test finds its carriers bound to the defect, and not spread through the cell or along a core. A carrier that only a hybrid's own relaxation would trap is missed.", "search": "At the core the learned potential PET-MAD made 63 relaxations, from unlike sites and from random leaps. At each charge of the main search another learned potential relaxed 43 starts. DFT relaxed 22 structures: the lowest of those and some sites picked for their strain or bonding, and at other charges its own lowest and some with a bond opened. The perfect crystal was searched likewise, with 3 in DFT.", "known_errors": "This kind of calculation missed its small check against measurements. In Si, r²SCAN binds neutral O 44% and neutral B 90% more strongly than measured, and neutral Au 53% more weakly, though measurements average over sites. A weaker check of sites, mostly against images of nitride alloys, passed with 9 of 10: in eight cases in GaN, AlN and diamond (four from one experiment) r²SCAN puts the solute on the observed side of the core, as its size alone would, and in GaN it picks the dislocation that gathers more Al, but not the one that gathers more Mg. Binding energies in other hosts, and the charge levels, are unchecked. In 15 repeats, a cell with 1.8 times the atoms changed r²SCAN's binding by 0.025 eV (3%) on average, and by up to 0.08 eV (20%) for a charged dopant in GaAs. In 5, a longer line changed it by 0.016 eV (1%) on average. In 29 random cases, two searches from different seeds, one twice as wide and neither with exchanges of atoms, gave main values within 0.05 eV in 25. For a vacancy and an interstitial in SiC they differed by 0.6 and 0.7 eV (19 and 66%). In 6 cases the energy at some charge differed by over 0.1 eV, so the other charges and the levels are less sure. On 67 bindings in 14 semiconductors, r²SCAN in VASP differed by 0.024 eV (2%) on average, and at most by 0.18 eV (43%), for Cu in InP. That leaves out five in which VASP ended in another spin state, and those in which it gave no value. In 58 tests of r²SCAN, PBEsol and RPBE on small cells, these settings gave forces within 0.5% of those at 600 eV with the default cores.", "charge": {"at_the_core": 0, "in_the_perfect_crystal": 0}, "binding_energy_eV": {"r²SCAN": 0.46, "HSE06": 0.46, "dielectric-dependent r²SCAN hybrid": 0.47}, "agreement": "All find attraction. They span 0.01 eV, or 2% of their mean size.", "by_charge": {"+2": {"r²SCAN at the core": "3 Ga + 1 P at 2.56–2.64 Å, 0.0 μB, but not stable while the clean core is neutral, so the core itself may hold these carriers", "r²SCAN in the perfect crystal": "leaves holes in a band"}, "+1": {"r²SCAN at the core": "leaves holes in a band", "r²SCAN in the perfect crystal": "not calculated"}, "0": {"r²SCAN at the core": "3 Ga + 1 P at 2.56–2.64 Å, 0.0 μB", "r²SCAN in the perfect crystal": "4 Ga at 2.55–2.56 Å, 0.0 μB", "binding_eV": {"r²SCAN": 0.46, "HSE06": 0.46}}, "−1": {"r²SCAN at the core": "3 Ga + 1 P at 2.56–2.64 Å, 1.0 μB, but not stable while the clean core is neutral, so the core itself may hold these carriers", "r²SCAN in the perfect crystal": "not calculated"}, "−2": {"r²SCAN at the core": "3 Ga + 1 P at 2.56–2.65 Å, 0.0 μB, but not stable while the clean core is neutral, so the core itself may hold these carriers", "r²SCAN in the perfect crystal": "leaves electrons in a band"}}, "charge_levels": {"about": "Transitions between the charges that count, in eV above the perfect crystal's valence edge, so with no shallow, hydrogen-like ones. HSE06 has only the charges that r²SCAN makes stable, or nearly so, in or near its gap, at the core or in the crystal. The core's are given only within the window in which the clean core stays neutral, as judged by the clean array's bands and by opening a bond to trap two carriers. Here it's narrowed by a deeper trap, which separate runs found by relaxing a guest's charged form without the guest.", "r²SCAN": {"crystal's_gap": 1.85, "in_the_perfect_crystal": "none found", "window": [0.16, 1.29], "at_the_core": "none found", "binding_eV_with_the_Fermi_level_at_the_window's_ends": [0.46, 0.47]}, "HSE06": {"crystal's_gap": 2.23, "in_the_perfect_crystal": "none found", "window": [0.4, 1.68], "at_the_core": "none found", "binding_eV_with_the_Fermi_level_at_the_window's_ends": [0.46, 0.46]}}, "by_place": {"about": "r²SCAN's binding at each unlike place that it relaxed, with the charge 0 there and in the perfect crystal.", "columns": ["x from the core's middle (Å)", "y", "the clean site's volume (% over the crystal's)", "nearest atoms", "binding (eV)"], "rows": [[0.4, -0.4, 1.3, "3 Ga + 1 P at 2.56–2.64 Å", 0.46], [0.5, -0.3, 1.1, "3 Ga + 1 P at 2.55–2.64 Å", 0.46], [2.4, 2.8, 3.0, "4 Ga at 2.51–2.68 Å", 0.29], [-1.0, 2.9, 4.9, "4 Ga at 2.55–2.62 Å", 0.27], [-3.0, -0.1, 4.7, "4 Ga at 2.55–2.61 Å", 0.27], [-9.6, -9.6, 0.1, "4 Ga at 2.55–2.56 Å", 0.02, "between the dislocations"], [3.9, -0.3, -4.0, "4 Ga at 2.51–2.58 Å", -0.2]]}, "structures_in_r²SCAN": {"about": "Of the main states. Atoms are given in Å from the guest, with z along the line, and at the core y normal to {111}. The crystal's nearest neighbours are 2.36 Å apart. A Löwdin charge depends on its basis, and suits only a comparison of the two places.", "clean_core": {"period_ang": 7.71, "in_7.71_ang_of_line": {"rings_of_3_4_5_or_7_atoms": {"5": 4, "7": 8}, "atoms_without_their_four_usual_neighbours": {"Ga bonded to 1 Ga and 3 P": 2, "P bonded to 3 Ga and 1 P": 2}}, "shortest_and_longest_bonds_ang": {"Ga–P": [2.3, 2.52], "P–P": [2.3, 2.3], "Ga–Ga": [2.62, 2.62]}, "least_and_greatest_bond_angle_deg": [91, 127]}, "at_the_core": {"ang_from_the_core's_middle": 0.6, "clean_site's_Voronoi_volume_percent_over_the_crystal's": 1.3, "clean_site's_neighbours": {"Ga": 3, "P": 1}, "electron's_potential_energy_at_the_clean_site_over_the_far_atoms'_eV": -0.54, "nearest_atoms": "3 Ga + 1 P at 2.56–2.64 Å", "ang_off_its_site": 0.07, "host_atoms_that_moved_over_0.3_bonds": 0, "Lowdin_charge_e": 0.34, "moment_added_to_the_cell_muB": 0.0, "atoms": ["Sb 0.00 0.00 0.00", "Ga -0.05 -2.54 0.32", "Ga -1.69 1.19 1.51", "P 0.10 -0.03 -2.57", "Ga 2.24 0.93 1.02", "P 3.42 0.07 -0.88", "Ga 2.24 0.90 -2.71", "P -1.45 3.37 0.52", "P 1.16 -3.22 -1.53", "P -2.32 -3.02 -0.22", "P -3.73 0.17 1.11", "P 1.05 -3.02 2.40", "Ga -0.03 -2.29 -3.39", "Ga 0.80 4.04 -0.04", "P 2.02 3.23 1.73", "Ga 3.33 -2.29 -1.20"]}, "in_the_perfect_crystal": {"nearest_atoms": "4 Ga at 2.55–2.56 Å", "ang_off_its_site": 0.0, "host_atoms_that_moved_over_0.3_bonds": 0, "Lowdin_charge_e": 0.22, "moment_added_to_the_cell_muB": 0.0, "relaxation_volume_from_the_cell's_pressure_ang3": 14.6, "atoms": ["Sb 0.00 0.00 0.00", "Ga -1.21 0.85 2.08", "Ga -1.21 0.85 -2.08", "Ga 0.00 -2.56 0.00", "Ga 2.41 0.85 0.00", "P 0.00 0.00 3.90", "P 0.00 0.00 -3.90", "P 3.39 0.00 1.95", "P 1.13 -3.20 1.95", "P 3.39 0.00 -1.95", "P 1.13 -3.20 -1.95", "P 2.26 3.19 0.00", "P -2.26 -3.20 0.00", "P -1.13 3.20 1.96", "P -1.13 3.20 -1.96", "P -3.39 0.00 1.96", "P -3.39 0.00 -1.96"]}}, "run_times": ["r²SCAN relaxation of the host alone in the dipole's cell, with a search for lower electronic states, in our DFT code (576 atoms): 46 s on one H200.", "a search of a defect's sites and shapes, with the learned potential PET-MAD, 2 runs (576 atoms): 164 to 435 s each on 16 vCPUs (AMD EPYC 9755, Intel Xeon).", "r²SCAN relaxation of the defect in the dipole's cell, with a search for lower electronic states, in our DFT code, 22 runs (576 atoms): 43 to 131 s each on one H100.", "relaxations with a learned potential, and not DFT, 8 runs (576 atoms): 4 to 11 s each on one shared H100.", "r²SCAN relaxation of the host after the guest has left, in the dipole's cell, with a search for lower electronic states, in our DFT code (576 atoms): 56 s on one H100.", "HSE06 single point of the defect in the dipole's cell, with a search for lower electronic states, in our DFT code, 5 runs (576 atoms): 87 to 108 s each on one H100.", "HSE06 single point of the host alone in the dipole's cell, with a search for lower electronic states, in our DFT code (576 atoms): 79 s on one H200.", "r²SCAN relaxation of carriers that the clean core traps, in the dipole's cell, with a search for lower electronic states, in our DFT code, 4 runs (576 atoms): 43 to 82 s each on one H200.", "HSE06 single point of carriers that the clean core traps, in the dipole's cell, with a search for lower electronic states, in our DFT code (576 atoms): 101 s on one H100.", "HSE06 single point of carriers that the clean core traps, in the dipole's cell, with a search for lower electronic states, in our DFT code, 2 runs (576 atoms): 78 to 92 s each on one H200.", "dielectric-dependent r²SCAN hybrid single point of the defect in the dipole's cell, with a search for lower electronic states, in our DFT code (576 atoms): 120 s on one H100.", "dielectric-dependent r²SCAN hybrid single point of the host alone in the dipole's cell, with a search for lower electronic states, in our DFT code (576 atoms): 114 s on one H200.", "r²SCAN relaxation of the host alone in the perfect supercell, with a search for lower electronic states, in our DFT code (576 atoms): 35 s on one H200.", "r²SCAN relaxation of the defect in the perfect supercell, with a search for lower electronic states, in our DFT code, 3 runs (576 atoms): 42 to 52 s each on one H100.", "HSE06 single point of the defect in the perfect supercell, with a search for lower electronic states, in our DFT code (576 atoms): 90 s on one H100.", "HSE06 single point of the host alone in the perfect supercell, with a search for lower electronic states, in our DFT code (576 atoms): 79 s on one H200.", "dielectric-dependent r²SCAN hybrid single point of the defect in the perfect supercell, with a search for lower electronic states, in our DFT code (576 atoms): 122 s on one H100.", "dielectric-dependent r²SCAN hybrid single point of the host alone in the perfect supercell, with a search for lower electronic states, in our DFT code (576 atoms): 112 s on one H200."]}